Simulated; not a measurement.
{"formula": "SrVO3", "space_group": "Pm-3m", "property": "magnetic ordering temperature, exchange couplings and magnons", "method": {"name": "r²SCAN linear response, with a classical Monte Carlo", "program": "The DFT code and UppASD 6.0.2", "known_error": "For each of ten metals of 3d elements in our tests, it gave too high an ordering temperature, by a factor of up to two, and for SrFeO₃ by four."}, "notes": ["These values belong to the calculated collinear order, which may well not be the real one, and another order would have others.", "The spins are turned slightly, with all the electrons free to relax, and the energy is mapped on E = −Σ J e·e over pairs of unit vectors, so a positive J favours parallel spins.", "The response is on a k-mesh of 1,458 points, with 62 empty bands and a smearing of 0.1 eV.", "The response leaves out the U with which the crystal was relaxed.", "The model leaves out anisotropy, which can hold a collinear order against a small gain.", "The Curie–Weiss temperature is much rougher than an ordering temperature, and can have the wrong sign where couplings compete.", "A coupling's neighbours are the number of such pairs that an atom of its first site has, on average.", "The remaining notes are on the crystal's structure and ground state.", "A real form can lie above another if it is made at high pressure or temperature. DFT can also misrank two forms, as r²SCAN puts rutile above anatase, and hcp Co above bcc.", "r²SCAN+U can choose the wrong magnetic order, or give one to a crystal that really has none.", "A U can give moments to a compound with one d electron that really has none, as it does the metal SrVO₃, and VO₂, whose ions really pair."], "caution": "Some of these results are doubtful; see the notes after them.", "structure": {"cell": {"a": 3.844}, "sites": [["Sr", "1a", 0, 0, 0], ["V", "1b", 0.5, 0.5, 0.5], ["O", "3c", 0, 0.5, 0.5]], "relaxed_in": "r²SCAN+U (U = 1 eV on V)", "starting_structure": "a measured one from the Crystallography Open Database"}, "values": {"curie_temperature_K": null, "mean_field_temperature_K": null, "curie_weiss_temperature_K": 557, "model_keeps_the_order": false, "magnon_bandwidth_meV": null, "mean_spins_with_what_they_induce_μB": {"V": 1.0}, "chief_couplings": [{"pair": "V–V", "distance_Å": 3.84, "neighbours": 6, "J_meV": 42.9}, {"pair": "V–V", "distance_Å": 5.44, "neighbours": 12, "J_meV": -1.0}, {"pair": "V–V", "distance_Å": 7.69, "neighbours": 6, "J_meV": -10.3}, {"pair": "V–V", "distance_Å": 8.6, "neighbours": 24, "J_meV": -2.4}, {"pair": "V–V", "distance_Å": 9.42, "neighbours": 24, "J_meV": 1.0}]}, "measured": ["Measurements find no magnetic order (quoted by Varignon et al., Nature Communications, 2019)."], "ground_state": {"method": "r²SCAN+U", "program": "dft", "energy_above_hull_meV_per_atom": 12, "magnetic_order": "ferromagnetic"}, "notes_on_the_results": {"notes": ["An oxide or a halide without a gap is often a false metal, whose couplings can be far from the real crystal's.", "In this calculation it is a metal.", "All of one atom's couplings add up to: V +144 meV. The model fades them out between 7 and 14 Å, and each sum is of the faded ones, though the chief couplings are given whole.", "Cooled in UppASD, the model ends in a spiral with a period of about 18 Å, 15 meV per spin below this order. That gain is 16.9% of the cooled state's energy. In that state the V–V pairs at 3.84 Å that are parallel in this order have a mean cosine of +0.71, and the V–V pairs at 7.69 Å that are parallel in this order have a mean cosine of 0.00.", "In a classical Monte Carlo (UppASD) the cooled state orders at 245 K, against 664 K in mean field. Since that state isn't the collinear order that was calculated, neither of its temperatures is given as a value. Couplings from small turns may not hold so far from the calculated order, so they suggest only that turning some spins would lower it. Moments this small change their size as they turn, which the model leaves out, so the temperatures may be wrong by a factor of two or more.", "The remaining notes are on the crystal's structure and ground state.", "The crystal lies 12 meV per atom above another structure of this formula, one built by analogy with a form of CaVO₃, in space group Cmmm.", "The V ions lie on a symmetry axis and, by a rough count from the net moment, may have their d level partly filled, and no run started from a Jahn–Teller distortion that alternates from ion to ion. So r²SCAN+U could have missed a gap that needs such a distortion, or an order of the orbitals or charges.", "The crystal comes out as a metal with its U, which suits insulators: a U favours moments, and an order of charges or orbitals that would open a gap can be missed."]}, "run_times": {"this_property": ["r²SCAN single point (5 atoms, 256 k-points, spin-polarised, light settings): 3 s on 4 vCPUs (AMD EPYC).", "r²SCAN single point with exchange couplings (5 atoms, 1,458 k-points, spin-polarised): 2.1 min on 4 vCPUs (AMD EPYC).", "UppASD, classical Heisenberg Monte Carlo temperature scan with the model's ground state (1 spin and 101 couplings per cell, supercells of some thousands of spins): 36 s on 16 vCPUs (AMD EPYC).", "Together these used 18 vCPU-minutes."]}}